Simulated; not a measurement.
{"material": "amorphous SiO₂/largely crystalline HfO₂ with an oxide layer of 75% Dy and 25% Ge", "family": "dipole layers between amorphous silica and largely crystalline hafnia", "design": {"dopant": "Ge", "codopant": "Dy", "share": 75}, "added_cations_1e14_per_cm2": {"Dy": 5.44, "Ge": 1.81}, "method": "Learned potentials made this structure. NEP89 quenched the two films, and PET-MAD relaxed them, and then, with every mass set to 25 u, melted the middle of the stack at 5000 K, held it at 3200 K for 4.5 ps, cooled it to 1400 K in 9 ps and then to 100 K, and relaxed it. r²SCAN in our DFT code at 500 eV (PAW, Γ point, dipole correction) then relaxed it for up to 12 steps, towards 0.12 eV/Å. Atoms tagged 0 stayed where the potentials put them, and those tagged 2 moved as one body. The undoped stacks' and crystalline oxides' values were calculated beforehand in our DFT code, with the same PAW files. A threshold shift is the vacuum step of a blank, which is the same stack with a layer of HfO₂, less this stack's. The learned potential is poor for open 4f shells, so it melted Y in place of Dy, and only the DFT relaxation tells the two apart. There Dy is trivalent, with its 4f electrons held in the core, so their levels are left out of the gap.", "check_against_measurements": "This method missed its check: for six elements, differences between mean shifts were 0.32 V off, where 0.25 was allowed and predicting no change gives 0.44. That supports a large change's direction, and not its size. The other quantities are unchecked. Measured with Dy alone, in other stacks: about −0.25 V from a 1 nm cap, of which an unknown share reached the interface (Van Elshocht et al., Journal of Vacuum Science and Technology B 27, 209, 2009). No measured shift was compared for Ge.", "limits": "There is no silicon channel, gate metal or fixed charge, and the layer was put at the interface by hand. The potentials have no explicit long-range electrostatics. PET-MAD's energies favour large dipoles more than r²SCAN's do, so it probably exaggerates differences between layers. The slab's free faces can set its gap. The melt's height is fixed by an assumed volume for each oxide, which the added thickness mostly repeats.", "note": "This is one small glass. Its step scatters from glass to glass by 0.6 to 1.2 V, depending on the layer, so only the mean of many is a prediction. A state's shares are as our DFT code divides it among the atoms, and another division would give other shares.", "caution": "Some of these results are doubtful; see the notes after them.", "zero_of_the_shifts": "The blank only adds HfO₂ to HfO₂, which should shift nothing, yet its vacuum step lies 0.26 ± 0.05 V from that of the stack with no layer, for an unknown cause. So the zero of these shifts is unsure by about that much, and those from the blank were mostly more negative than the measured ones.", "threshold_shift_of_all_cells_V": {"mean": -0.312, "standard_error": 0.073, "cells": 125, "mean_from_the_stack_with_no_layer": -0.043}, "r2SCAN": {"vacuum_step_hafnia_less_silica_eV": -1.817, "slab_gap_eV": 3.934, "highest_filled_state_shares": {"O": 0.95, "Si": 0.04, "Hf": 0.0, "Dy": 0.01, "Ge": 0.0}, "lowest_empty_state_shares": {"O": 0.39, "Si": 0.0, "Hf": 0.61, "Dy": 0.0, "Ge": 0.0}, "threshold_shift_V": 0.541, "largest_force_left_eV_per_angstrom": 0.081, "dopants": {"Dy": {"effective_coordination_number": 5.18, "oxygen_bond_angstrom": 2.263, "share_of_its_oxygens_on_Si": 0.57, "share_of_its_oxygens_on_Hf": 0.43}, "Ge": {"effective_coordination_number": 3.91, "oxygen_bond_angstrom": 1.743, "share_of_its_oxygens_on_Si": 0.0, "share_of_its_oxygens_on_Hf": 0.75}}, "Si_O_Si_bridges": 42, "oxygens_on_one_Si": 12, "O_O_bonds": 0}, "structure_from_the_learned_potentials": {"cell_angstrom": [10.5, 10.5, 29.0], "elements": "O O O O O O Si O Si Si Si O O O O O Si Si Si O O O O O O Si Si Si O O O Si O O O O Si O O O O Si O O O O Si Si O O Si Si O O Si O O O O O Si Si Si Si O O O Si O O O Si O O Hf O O Hf Hf Hf O O O Hf O O O O Hf O O O Hf O O Hf O O O O Hf O Hf O O Hf O O O O O O Hf Hf Hf O Hf Hf O O O Hf Hf O Hf O O O Hf O Hf O O O O O O O O Hf Hf O O Hf O Dy Dy O O O O Dy O Dy Ge O Dy O Dy O O O O Ge O", "tags": "010001100100101110101101100111011110100001101111011100001100000110101010222211121121122122122121222111221222211122111111122211121211212121222211111111111111111111111", "positions_angstrom": [[2.609, 7.785, 8.157], [5.966, 5.419, 12.131], [5.663, 5.964, 8.374], [4.306, 8.141, 6.209], [8.296, 1.01, 6.046], [8.635, 9.411, 9.717], [8.951, 2.77, 11.065], [8.242, 5.737, 7.369], [5.286, 4.387, 8.308], [8.015, 8.606, 13.476], [10.488, 8.053, 6.323], [6.395, 3.799, 7.298], [1.151, 5.495, 9.341], [2.153, 3.563, 5.589], [5.405, 3.915, 9.864], [10.154, 3.591, 10.325], [10.302, 6.912, 15.151], [8.825, 5.439, 5.883], [0.59, 7.048, 9.375], [3.838, 4.085, 7.646], [4.089, 1.609, 8.842], [10.456, 7.334, 16.74], [0.274, 1.742, 5.879], [3.438, 1.405, 11.403], [5.744, 2.679, 12.14], [6.728, 1.001, 6.376], [0.624, 3.317, 6.123], [2.593, 8.274, 14.134], [7.396, 7.06, 9.711], [7.782, 3.908, 11.128], [6.477, 1.127, 8.004], [5.319, 0.57, 8.941], [6.562, 8.063, 13.996], [5.72, 0.47, 10.509], [1.285, 7.277, 14.6], [6.797, 8.0, 7.393], [0.842, 3.872, 9.268], [1.538, 8.068, 5.805], [9.853, 0.628, 8.073], [2.889, 5.972, 6.134], [6.051, 10.086, 5.952], [2.81, 8.691, 9.572], [1.897, 2.666, 9.664], [4.785, 4.361, 5.229], [0.044, 0.264, 10.877], [1.518, 8.012, 10.284], [2.839, 1.364, 9.858], [9.47, 0.335, 9.668], [9.567, 6.902, 5.585], [9.795, 7.003, 10.367], [5.013, 1.197, 11.81], [8.529, 7.969, 10.415], [9.976, 4.324, 5.553], [4.895, 9.647, 8.273], [7.15, 6.618, 8.186], [6.222, 2.207, 5.392], [1.753, 6.02, 18.954], [2.447, 10.312, 9.5], [7.487, 4.775, 5.12], [0.604, 3.731, 7.677], [3.409, 4.463, 6.112], [5.507, 8.925, 6.955], [6.265, 3.812, 5.678], [6.185, 4.048, 11.294], [4.138, 8.335, 10.374], [0.049, 7.833, 7.975], [9.187, 2.176, 12.562], [2.859, 7.511, 6.573], [7.889, 8.055, 11.919], [9.984, 9.557, 5.974], [8.479, 1.579, 10.058], [9.77, 0.587, 6.466], [8.813, 3.623, 21.866], [1.82, 8.874, 21.873], [7.063, 10.288, 22.352], [3.563, 1.228, 23.88], [4.914, 2.017, 18.648], [1.702, 0.566, 19.386], [1.696, 4.025, 19.688], [5.315, 2.375, 23.454], [7.261, 10.376, 15.983], [9.713, 5.414, 15.134], [3.569, 8.919, 23.831], [9.387, 3.618, 16.113], [7.272, 2.234, 19.44], [1.816, 6.152, 22.064], [7.066, 6.479, 23.876], [8.404, 7.157, 18.848], [7.065, 5.038, 22.35], [1.816, 3.624, 21.869], [0.384, 2.592, 15.382], [5.318, 3.621, 21.867], [3.564, 10.287, 22.355], [5.359, 10.021, 17.84], [8.815, 8.872, 21.87], [6.901, 6.034, 18.165], [0.067, 6.479, 23.878], [5.314, 0.901, 22.066], [7.066, 1.229, 23.876], [5.389, 4.807, 14.924], [10.221, 6.137, 18.472], [10.326, 4.876, 20.222], [8.814, 2.376, 23.451], [3.566, 3.67, 23.825], [5.549, 4.452, 17.798], [1.817, 7.623, 23.456], [1.816, 0.902, 22.065], [0.065, 1.23, 23.878], [3.567, 6.477, 23.876], [2.461, 2.439, 18.835], [3.933, 7.529, 20.193], [3.623, 4.516, 20.238], [0.065, 10.289, 22.354], [3.566, 5.038, 22.35], [8.973, 8.94, 19.733], [10.477, 7.545, 19.948], [5.366, 3.557, 19.728], [1.767, 2.63, 16.828], [6.982, 4.843, 20.112], [3.384, 3.367, 16.126], [3.392, 8.54, 15.592], [5.316, 7.624, 23.452], [1.815, 2.375, 23.454], [0.064, 8.92, 23.829], [5.122, 9.028, 19.666], [3.5, 10.335, 20.231], [9.224, 9.75, 17.945], [8.815, 0.899, 22.063], [2.04, 7.738, 20.012], [5.314, 8.873, 21.867], [6.438, 1.206, 17.781], [7.056, 9.72, 20.141], [5.316, 6.15, 22.061], [7.046, 6.583, 16.27], [7.063, 8.921, 23.826], [10.197, 10.299, 15.381], [7.065, 3.672, 23.828], [7.915, 3.503, 14.802], [0.062, 3.671, 23.825], [0.065, 5.039, 22.351], [8.816, 7.624, 23.455], [8.816, 6.151, 22.064], [0.077, 10.194, 20.285], [8.928, 3.301, 19.748], [8.632, 1.838, 17.054], [5.281, 7.559, 11.929], [1.388, 9.23, 16.478], [5.421, 0.418, 13.137], [1.787, 9.658, 13.842], [5.664, 7.568, 18.287], [9.156, 7.71, 14.25], [7.094, 1.507, 14.057], [8.704, 4.601, 17.987], [0.045, 0.408, 13.066], [5.059, 3.734, 16.2], [8.39, 10.163, 13.402], [7.235, 5.569, 14.328], [0.128, 2.319, 19.774], [5.656, 8.489, 16.204], [3.579, 7.579, 13.123], [1.942, 9.078, 18.584], [0.665, 4.123, 17.636], [1.457, 0.714, 17.361], [8.954, 0.159, 16.507], [5.904, 2.176, 16.059]]}, "structure_after_r2SCAN": {"cell_angstrom": [10.5, 10.5, 29.0], "elements": "O O O O O O Si O Si Si Si O O O O O Si Si Si O O O O O O Si Si Si O O O Si O O O O Si O O O O Si O O O O Si Si O O Si Si O O Si O O O O O Si Si Si Si O O O Si O O O Si O O Hf O O Hf Hf Hf O O O Hf O O O O Hf O O O Hf O O Hf O O O O Hf O Hf O O Hf O O O O O O Hf Hf Hf O Hf Hf O O O Hf Hf O Hf O O O Hf O Hf O O O O O O O O Hf Hf O O Hf O Dy Dy O O O O Dy O Dy Ge O Dy O Dy O O O O Ge O", "tags": "010001100100101110101101100111011110100001101111011100001100000110101010222211121121122122122121222111221222211122111111122211121211212121222211111111111111111111111", "positions_angstrom": [[2.609, 7.785, 8.157], [5.889, 5.461, 12.007], [5.663, 5.964, 8.374], [4.306, 8.141, 6.209], [8.296, 1.01, 6.046], [8.59, 9.439, 9.657], [8.869, 2.823, 10.979], [8.242, 5.737, 7.369], [5.286, 4.387, 8.308], [7.868, 8.723, 13.331], [10.488, 8.053, 6.323], [6.395, 3.799, 7.298], [1.129, 5.52, 9.351], [2.153, 3.563, 5.589], [5.318, 3.873, 9.836], [10.099, 3.628, 10.282], [10.15, 6.95, 14.877], [8.825, 5.439, 5.883], [0.574, 7.068, 9.383], [3.838, 4.085, 7.646], [4.039, 1.596, 8.775], [10.298, 7.387, 16.456], [0.274, 1.742, 5.879], [3.354, 1.41, 11.328], [5.669, 2.701, 12.101], [6.728, 1.001, 6.376], [0.624, 3.317, 6.123], [2.442, 8.264, 13.92], [7.406, 7.042, 9.694], [7.696, 3.953, 11.023], [6.477, 1.127, 8.004], [5.289, 0.586, 8.913], [6.4, 8.202, 13.817], [5.677, 0.527, 10.485], [1.125, 7.252, 14.288], [6.797, 8.0, 7.393], [0.814, 3.903, 9.26], [1.538, 8.068, 5.805], [9.853, 0.628, 8.073], [2.889, 5.972, 6.134], [6.051, 10.086, 5.952], [2.756, 8.748, 9.526], [1.864, 2.706, 9.652], [4.785, 4.361, 5.229], [-0.016, 0.323, 10.84], [1.506, 8.041, 10.276], [2.775, 1.38, 9.779], [9.416, 0.368, 9.637], [9.567, 6.902, 5.585], [9.786, 7.066, 10.386], [4.91, 1.222, 11.761], [8.503, 8.008, 10.366], [9.976, 4.324, 5.553], [4.895, 9.647, 8.273], [7.15, 6.618, 8.186], [6.222, 2.207, 5.392], [1.491, 6.078, 18.63], [2.345, 10.348, 9.391], [7.487, 4.775, 5.12], [0.604, 3.731, 7.677], [3.409, 4.463, 6.112], [5.507, 8.925, 6.955], [6.265, 3.812, 5.678], [6.107, 4.057, 11.238], [4.094, 8.482, 10.332], [0.049, 7.833, 7.975], [9.062, 2.25, 12.478], [2.859, 7.511, 6.573], [7.777, 8.113, 11.815], [9.984, 9.557, 5.974], [8.42, 1.621, 9.978], [9.77, 0.587, 6.466], [8.538, 3.702, 21.519], [1.545, 8.954, 21.526], [6.788, 10.367, 22.004], [3.288, 1.308, 23.533], [4.648, 2.072, 18.32], [1.441, 0.627, 19.052], [1.436, 4.088, 19.338], [5.04, 2.454, 23.107], [7.057, 10.43, 15.748], [9.537, 5.466, 14.846], [3.293, 8.999, 23.484], [9.231, 3.667, 15.822], [6.998, 2.319, 19.121], [1.541, 6.232, 21.716], [6.791, 6.558, 23.528], [8.159, 7.224, 18.513], [6.79, 5.117, 22.003], [1.54, 3.704, 21.522], [0.186, 2.579, 15.048], [5.043, 3.7, 21.52], [3.289, 10.366, 22.008], [5.073, 10.08, 17.52], [8.54, 8.951, 21.522], [6.649, 6.092, 17.856], [-0.209, 6.558, 23.531], [5.038, 0.98, 21.719], [6.79, 1.309, 23.529], [5.221, 4.893, 14.63], [9.964, 6.207, 18.157], [10.059, 4.934, 19.881], [8.539, 2.455, 23.104], [3.291, 3.749, 23.478], [5.278, 4.526, 17.479], [1.542, 7.703, 23.108], [1.54, 0.981, 21.718], [-0.211, 1.309, 23.531], [3.292, 6.556, 23.529], [2.212, 2.5, 18.508], [3.659, 7.606, 19.888], [3.354, 4.58, 19.897], [-0.21, 10.368, 22.007], [3.29, 5.117, 22.002], [8.709, 8.985, 19.418], [10.213, 7.601, 19.645], [5.1, 3.618, 19.383], [1.583, 2.667, 16.493], [6.72, 4.918, 19.78], [3.192, 3.37, 15.746], [3.199, 8.5, 15.401], [5.041, 7.704, 23.104], [1.54, 2.454, 23.106], [-0.211, 9.0, 23.482], [4.85, 9.095, 19.334], [3.24, 10.427, 19.9], [9.025, 9.802, 17.666], [8.54, 0.978, 21.716], [1.77, 7.782, 19.695], [5.038, 8.952, 21.52], [6.187, 1.241, 17.5], [6.789, 9.813, 19.788], [5.041, 6.229, 21.714], [6.833, 6.653, 15.992], [6.788, 9.0, 23.479], [10.0, 10.324, 15.153], [6.79, 3.751, 23.48], [7.728, 3.601, 14.567], [-0.213, 3.751, 23.478], [-0.21, 5.119, 22.004], [8.541, 7.704, 23.107], [8.541, 6.23, 21.716], [-0.191, 10.261, 19.955], [8.664, 3.365, 19.411], [8.446, 1.902, 16.756], [5.221, 7.595, 11.811], [1.197, 9.269, 16.178], [5.264, 0.45, 13.1], [1.65, 9.671, 13.701], [5.431, 7.623, 18.009], [8.992, 7.806, 14.083], [6.972, 1.571, 13.894], [8.481, 4.66, 17.661], [-0.057, 0.557, 13.006], [4.854, 3.799, 15.865], [8.254, 10.269, 13.22], [7.107, 5.64, 14.08], [-0.135, 2.387, 19.413], [5.421, 8.54, 15.92], [3.48, 7.6, 12.945], [1.691, 9.138, 18.29], [0.463, 4.169, 17.273], [1.259, 0.762, 17.031], [8.748, 0.214, 16.25], [5.731, 2.256, 15.799]]}, "notes_on_the_results": {"known_limit": "Where our DFT code holds a lanthanide's 4f shell in the core, it uses pslibrary's PAW files with an added f projector. That projector was set by agreement with VASP, so a repeat in VASP isn't wholly independent. "}, "run_times": ["melt and quench of 2 cells with the learned potential PET-MAD, 64 runs (165 atoms): 2,456 to 5,057 s each on 4 vCPUs (AMD EPYC, Intel Xeon).", "r²SCAN relaxation in our DFT code, 128 runs (165 atoms): 150 to 1,393 s each on 16 vCPUs (AMD EPYC, Intel Xeon).", "HSE06 single point in our DFT code, 3 runs (165 atoms): 461 to 1,679 s each on 16 vCPUs (AMD EPYC, Intel Xeon)."]}